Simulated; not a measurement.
{"formula": "LaPd4CuGa2", "space_group": "R-3m", "property": "optical response and colour of a metal", "method": {"name": "r²SCAN", "program": "dft", "known_error": "In our tests on 21 metals, its reflectance near 633 nm missed the measured one by 4 percentage points in the median, but by 19 to 28 in copper, TiN and AuAl₂, and in an earlier test by 38 in VN."}, "notes": ["The spectrum is that of independent particles, without local fields or spin–orbit coupling. The free electrons' damping isn't calculated, but taken as 0.1 eV. The transitions between bands are smeared by 0.1 eV, and their lifetimes, which would smooth peaks and dips, are left out.", "A reflectance is a flat surface's at normal incidence, and the colour is that of its mirror reflection in daylight. They and ε are means over polarisations. The film is free-standing and has that mean ε, and the sunlight is AM1.5G. The sphere is far smaller than the wavelength, and a value for a range is a mean over photon energy.", "r²SCAN misplaces the f levels of La, so the transitions from or to them are unreliable.", "The lowest plasmon is taken as the first energy at which ε₁ rises through zero with an ε₂ under 2, or under 5 if that zero is sharp. The strongest peak of energy loss can lie far higher. Over 8 eV ε₁ often grazes zero, so the plasmon can be many eV wide, and another zero could have counted. Its energy hasn't been tested against measurement."], "structure": {"cell": {"a": 4.247, "c": 26.526}, "sites": [["La", "3a", 0, 0, 0], ["Pd", "6c", 0, 0, 0.1328], ["Pd", "6c", 0, 0, 0.4049], ["Cu", "3b", 0, 0, 0.5], ["Ga", "6c", 0, 0, 0.2333]], "relaxed_in": "r²SCAN", "starting_structure": "a calculated one from the Alexandria database"}, "values": {"unscreened_plasma_energy_of_free_electrons_eV": 4.82, "least_unscreened_plasma_energy_over_polarisations_eV": 3.84, "polarisation_of_plasmon_and_onset": "across c", "lowest_plasmon_eV": 12.08, "interband_onset_eV": null, "reflectance_percent": {"450 nm": 47, "550 nm": 55, "633 nm": 64, "650 nm": 65}, "permittivity_at_633_nm": {"ε1": -8.9, "ε2": 12}, "interband_ε2": {"0.5 eV": 92, "0.75 eV": 61, "1 eV": 39, "1.25 eV": 33, "1.5 eV": 20, "2 eV": 11, "3 eV": 9.7, "5 eV": 5.7}, "plasmonic_quality_−ε1/ε2_at_633_nm": 0.74, "colour_CIELAB": {"L*": 80, "a*": 4, "b*": 8, "C*": 9}, "sunlight_absorbed_by_an_opaque_piece_percent": 33, "daylight_through_a_10_nm_film_percent": 36, "width_of_hyperbolic_range_eV": 0.0, "absorption_of_a_small_sphere_in_water_um2_per_um3": {"400 to 700 nm": 24, "700 to 1350 nm": 3.8}, "mean_interband_ε2_from_800_to_2500_nm": 45}, "ground_state": {"method": "r²SCAN", "program": "dft", "energy_above_hull_meV_per_atom": 67, "magnetic_order": "none"}, "notes_on_the_results": {"notes": ["The free electrons' plasma energy is 4.82 eV (5.2 across c and 3.8 along c). The plasmon is given for light polarised across c, where the crystal conducts best. That polarisation's ε₁ first rises through zero at 7.02 eV, but with an ε₂ of 3.7 that is too damped to count as a plasmon. With such a loss a zero counts only if its width is under a fifth of its energy, and this one's width is 6.12 eV. The lowest zero that is sharp, or has little loss, is the plasmon at 12.08 eV.", "For light polarised across c, the ε₂ of the transitions between bands is already over 1 at 0.3 eV, the lowest energy that is looked at, so no onset is given. A clear window, in which it stays under 1 just above the plasmon, is looked for only where the plasmon lies under 5 eV.", "At 633 nm, depending on the polarisation, it reflects 65% across c and 63% along c, a contrast of 2 points.", "The absorption of a small sphere of it in water has no strong, clear peak between 0.5 and 5 eV, but rises to 73 μm² per μm³ by 5 eV. The sphere's plasmon needs ε₁ near −3.5 and a small ε₂.", "From 5.56 eV to 7.01 eV, ε₁ is negative for one polarisation and positive for another, and that is the widest of several such stretches. But to count as hyperbolic it has to be larger in size than ε₂ in both, and no such range is 0.05 eV wide. Within that stretch it comes nearest at 6.17 eV, where ε is −1.0 + 4.3i across c and 0.98 + 4.2i along c."]}, "run_times": {"this_property": ["r²SCAN single point with independent-particle optics (8 atoms, 400 k-points, 139 bands, k·p interpolation between the k-points): 98 s on 4 vCPUs (AMD EPYC)."]}}